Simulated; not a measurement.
{"formula": "Tl2TeBr6", "space_group": "P4/mnc", "property": "relaxed structure and ground state", "method": {"name": "revPBE", "program": "dft", "in_general": "The crystal is relaxed with density functional theory in a plane-wave PAW code, using revPBE, a GGA functional, with spin. DFT starts from a learned potential's guess (PET-MAD or PET-OMat) where that lies near the starting structure, and from the starting structure too where the guess goes far. A few collinear magnetic orders are tried wherever a moment survives, and the relaxation keeps the starting symmetry unless such an order lowers it. All this is at 0 K, for perfectly ordered crystals, without zero-point energy, spin–orbit coupling, a Hubbard U or long-range dispersion forces.", "caveats": ["Spin–orbit coupling, which is left out, may narrow this gap. In our tests on 202 insulators with thallium, pooled over methods from PBE and r²SCAN to hybrids and G₀W₀, it took 0.15 eV off the gap in the median, and up to 1.0."]}, "values": {"volume_Å3_per_atom": 42.35, "density_g_per_cm3": 4.43, "formation_energy_eV_per_atom": -0.637, "band_gap_eV": 2.43, "least_direct_gap_eV": 2.55, "magnetic_order": "none"}, "structure": {"cell": {"a": 8.144, "c": 11.493}, "sites": [["Tl", "4d", 0, 0.5, 0.25], ["Te", "2a", 0, 0, 0], ["Br", "4e", 0, 0, 0.2394], ["Br", "8h", 0.1639, 0.2971, 0]], "relaxed_in": "revPBE", "starting_structure": "a measured one from the Crystallography Open Database", "before_relaxation": {"space_group": "P4/mnc", "cell": {"a": 7.468, "c": 10.682}, "sites": [["Tl", "4d", 0, 0.5, 0.25], ["Te", "2a", 0, 0, 0], ["Br", "4e", 0, 0, 0.255], ["Br", "8h", 0.2292, 0.2883, 0]]}}, "measured": ["Measured at an unlisted temperature: a = 7.468 Å and c = 10.682 Å (Journal of Alloys and Compounds 367, 115, 2004; COD 1533512). The relaxed volume is 27.9% larger. In the measured cell, the relaxed fractional coordinates put the farthest atom 0.49 Å from its measured place."], "notes_on_the_results": {"notes": ["Relaxed Tl₂TeBr₆: space group P4/mnc, 18 atoms in the primitive cell, 42.35 Å³ per atom, 4.43 g/cm³", "Neighbours: Tl has 8 Br (4 at 3.57 and 4 at 4.07 Å) [4 more Br at 4.65 Å]. Te has 6 Br (2 at 2.75 and 4 at 2.76 Å) [TeBr₆ octahedron]. Br1 has 1 Te at 2.75 Å and 4 Tl at 4.07 Å. Br2 has 1 Te at 2.76 Å and 2 Tl at 3.57 Å.", "DFT ends in this structure both from the starting structure and from a learned potential's guess.", "Formation energy: −0.637 eV per atom, from hcp Tl (space group P6_3/mmc), trigonal Te (space group P3_121) and solid Br₂ (space group Cmce).", "Magnetism: no moments survive from a start with parallel spins.", "Band gap (revPBE): 2.43 eV, indirect, from Γ to R. The least direct gap is 2.55 eV, at Γ. Spin–orbit coupling, which is left out, may narrow this gap. In our tests on 202 insulators with thallium, pooled over methods from PBE and r²SCAN to hybrids and G₀W₀, it took 0.15 eV off the gap in the median, and up to 1.0."]}, "run_times": {"this_calculation": ["revPBE single point, 2 runs (18 atoms, spin-polarised): 19 s (18 k-points) and 19 s (3×3×3 k-mesh) on 4 vCPUs (Intel Xeon).", "revPBE relaxation, 4 runs (18 atoms): from 13 s (8 k-points, 2 steps) to 23 s (18 k-points, 8 steps) on 4 vCPUs (Intel Xeon), summing to 68 s.", "revPBE relaxation (18 atoms, 64 k-points, 2 steps): 23 s on 16 vCPUs (Intel Xeon).", "revPBE single point with band energies, 2 runs (18 atoms, 18 k-points): 31 s (bands at 17 k-points) and 40 s (bands at 26 k-points) on 4 vCPUs (Intel Xeon).", "Together these used 18 vCPU-minutes."]}}